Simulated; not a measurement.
{"film": "amorphous In–Ga oxide (In:Ga = 2:1)", "defect": "an oxygen vacancy", "method": "Plane-wave PAW DFT in VASP 6.6.1, with the potentials In_d, Ga_d_GW, Zn, O and H, at 450 eV, in a periodic amorphous cell of about 72 metal atoms, made self-consistent at the one k-point (¼, ¼, ¼). Each run begins with a rough one in PBEsol, which in a charged cell gives a BRMIX warning, as it starts from neutral atoms. Every run is a single point at a structure that r²SCAN relaxed in our DFT code, in a cell that a learned potential had quenched. A defect's structure is a minimum from a search about one site. It needn't be the lowest there, nor its charge the stable one. The cell has one defect for about 100 O, and a uniform background cancels any charge. Its O are matched to the perfect film's by the least movement, which also names any vacant site, and a distance from the defect is from the nearest of that site and its H. r²SCAN and LAK are meta-GGAs, and HSE06 is a screened hybrid. A shift is a core electron's binding energy, as XPS sees it, less its element's mean in the perfect cell. An initial-state shift has no hole, and is that of the depth of r²SCAN's 1s level, for the metals too. A shift with the hole comes from the cost in total energy of taking an electron from one atom's O 1s, In 3d, Ga 2p or Zn 2p shell and out of the cell, while the valence electrons relax, without spin, and the atoms and the other core electrons are held. That cost less the 1s level's depth is set against its mean over eight O, or two atoms of that metal, drawn at random from the perfect cell, and the difference is added to the initial-state shift. A defect's cell is aligned with the perfect one on the levels of the half of the atoms that lie furthest from the defect. The atoms described are any hydroxyl's O, the nearest metal to any H on metal and, where electrons are trapped, the nearby metal or pair of metals whose spheres gain most s electrons in r²SCAN. Beside an H, those must also match the metals that hold the electrons in our DFT code. If that leaves no O or no metal, the most changed one is added, which is that within 4 Å whose 1s level the defect moves most, up or down. In, Ga and Zn count as bonded to O within 2.65, 2.35 and 2.5 Å, and to H within 2.45, 2.2 and 2.25, and H to O within 1.3.", "film's_making": "The film is modelled by 8 cubic, periodic and stoichiometric cells of 180 atoms, with no surface and no hydrogen of their own. A learned potential cooled each from a melt, at 10 K/ps from 1,900 to 700 K, at no pressure. r²SCAN relaxed the cells to zero pressure, though a cube keeps a shear stress of about 1 GPa, and aged them: it put a vacancy (neutral, and +2) or a proton at each O, or a hydride beside each metal atom, relaxed, undid that and relaxed again, and kept any form that was over 0.04 eV lower with no O–O or metal–metal bond. A wider search can still find lower ones. A sputtered or ALD film isn't made so, and its structure may differ.", "known_errors": "An initial-state shift can have the wrong sign beside a defect: in our first 450 or so defects, r²SCAN's hole added 0.4 to 1.0 eV at a hydroxyl, and took 0.3 to 1.0 eV from a metal with trapped electrons, 0.2 ± 0.1 from a hydride's metal and 0.1 ± 0.2 from an O beside a vacancy. Beside a charged defect that was alone, with no free carriers, the shifts would be roughly 0.2 eV higher for each positive charge and lower for each negative one, which can be 100% of them, and that isn't added. The few drawn atoms leave the zero of the shifts with a hole unsure by about 0.04 eV, or 8% of a shift of 0.5 eV. In five defects' cells, a cutoff of 600 eV or four k-points moved r²SCAN's shifts by at most 0.01 eV, or 2% of their mean size. Between gases, such shifts were within about 5% of those of PySCF with all electrons, though each metal had only two or three gases. No larger cell was tried, and no second code has repeated a film.", "lab_check": "Against hydroxyls' measured O 1s shifts in eight crystalline hydroxides and oxyhydroxides, r²SCAN's were 14% (0.16 eV) off on average, mostly too small, which passes our bar of 25%. LAK's and HSE06's were 12% off. In amorphous InGaZnO₄, ZnGa₂O₄ and ZnAl₂O₄, seven separations of O 1s from a metal's line, less the same in that metal's own oxide, were 92% (0.23 eV) off in r²SCAN, which misses that bar, though the sources themselves scatter by 0.1 to 0.3 eV. The shifts of metal–metal bonds in GaSe and InSe had the right sign and were 33% too small, but are too few for a test. No shift at a vacancy or a hydride was checked.", "series": "XPS shifts: oxygen vacancies in amorphous In–Ga oxide (In:Ga = 2:1)", "cell": {"name": "cell 1, site 177", "atoms_with_no_defect": "In48 Ga24 O108", "side_Å": 13.25, "film's_density_g/cm³": 6.44}, "charge": "+2", "metals_about_the_vacant_site_in_the_perfect_film": "In3Ga", "atoms_within_4_Å_of_the_defect_or_described_below,_by_their_numbers_in_this_cell,_xyz_in_Å": "the vacant site: 0.00 0.00 0.00; O 106: 1.32 -0.53 1.21; Ga 69: 0.66 -1.95 0.21; O 122: -1.01 -1.89 -0.53; In 25: -1.78 -0.13 -1.58; In 34: 2.25 1.23 0.63; O 111: 1.14 2.49 -0.70; O 129: -0.07 -0.12 -2.83; O 83: -2.01 1.86 -1.09; O 131: 1.85 -2.09 -1.19; Ga 63: -0.60 2.96 -0.97; O 75: -2.25 0.28 2.25; O 87: 1.10 1.93 2.42; In 9: -0.92 1.73 2.67; Ga 71: 1.09 -1.52 -2.79; O 172: -0.98 3.20 0.98; Ga 56: 1.56 -1.07 3.00; O 151: -0.18 -1.83 3.13; O 127: -3.67 -0.04 -0.41; O 158: 0.99 -3.42 1.31; O 72: 3.52 1.28 -1.04; Ga 60: -1.99 -1.32 3.13", "atoms": [{"line": "O 1s of atom 106", "is": "the most changed O within 4 Å", "neighbours_(and_how_many_O_each_metal_has)": "Ga at 1.86 Å (4 O), Ga at 1.88 Å (4 O), In at 2.08 Å (5 O)", "from_the_defect_Å": 1.87, "in_the_perfect_film": "Ga at 1.81 Å (4 O), Ga at 1.96 Å (5 O), In at 2.08 Å (6 O)", "moved_from_there_Å": 0.8, "initial-state_shift_in_r²SCAN_eV": 0.68, "of_which_the_change_from_the_perfect_film_eV": 0.89, "shift_with_the_hole_eV": {"r²SCAN": 0.9, "LAK": 0.92, "HSE06": 0.93}}, {"line": "Ga 2p of atom 60", "is": "the most changed metal within 4 Å", "neighbours": "O at 1.81, 1.83, 1.85 and 1.88 Å; nearest metal In at 3.20 Å", "from_the_defect_Å": 3.94, "in_the_perfect_film": "O at 1.82, 1.83, 1.86 and 1.90 Å; nearest metal Ga at 3.12 Å", "moved_from_there_Å": 0.07, "initial-state_shift_in_r²SCAN_eV": -0.19, "of_which_the_change_from_the_perfect_film_eV": -0.43, "shift_with_the_hole_eV": {"r²SCAN": -0.16, "LAK": -0.19, "HSE06": -0.16}}], "other_atoms_within_4_Å": {"columns": "the atom (and its neighbours), its distance from the defect in Å, its initial-state shift in r²SCAN, and the change in that from the perfect film, in eV", "rows": ["Ga 69 (4 O, was 5 O) 2.07 0.25 0.34", "O 122 (In2Ga, was In3Ga) 2.21 0.28 0.38", "In 25 (6 O, was 7 O) 2.39 0.03 0.01", "In 34 (5 O, was 6 O) 2.65 0.31 0.30", "O 111 (In2Ga) 2.83 0.05 0.21", "O 129 (In2Ga) 2.84 0.18 0.12", "O 83 (In2Ga, was In3Ga) 2.94 -0.30 -0.21", "O 131 (InGa2) 3.04 0.48 0.28", "Ga 63 (4 O, was 5 O) 3.17 -0.37 -0.16", "O 75 (In2Ga, was In3Ga) 3.20 0.05 -0.50", "O 87 (In4) 3.28 0.54 0.42", "In 9 (5 O) 3.31 0.52 0.18", "Ga 71 (4 O) 3.36 0.23 0.10", "O 172 (In2Ga2) 3.49 0.36 0.15", "Ga 56 (4 O) 3.54 0.41 0.32", "O 151 (Ga3) 3.63 0.52 -0.14", "O 127 (In4) 3.70 -0.04 -0.09", "O 158 (InGa3) 3.79 0.75 0.29", "O 72 (In3Ga) 3.88 -0.20 -0.08"]}, "initial-state_shifts_in_r²SCAN_of_the_cell's_107_O": {"mean_change_from_the_perfect_film_of_the_13_within_4_Å_eV": 0.13, "greatest_eV": {"here": 0.99, "at_the_same_sites_in_the_perfect_film": 1.0}, "number_over_+0.8_eV": {"here": 2, "at_the_same_sites_in_the_perfect_film": 2}}, "rough_addition_to_the_shifts_beside_the_defect_if_it_were_alone,_with_no_background_or_free_carriers,_as_a_point_charge_in_the_film's_calculated_static_permittivity_eV": 0.34, "mean_seconds_for_one_hole_on_16_vCPUs,_with_the_last_two_starting_from_r²SCAN's_orbitals": {"the start in PBEsol": 241, "r²SCAN": 334, "LAK": 520, "HSE06": 2218}, "run_times": ["r²SCAN ground state, with core levels and field gradients, in VASP, 2 runs (179 to 180 atoms): 793 to 1,201 s each on 16 vCPUs (AMD EPYC).", "single points with a core hole in r²SCAN, then LAK, then HSE06, in VASP, 2 runs (179 atoms): 2,987 to 3,642 s each on 16 vCPUs (Intel Xeon).", "LAK ground state, with core levels and field gradients, in VASP (179 atoms): 801 s on 16 vCPUs (Intel Xeon).", "HSE06 ground state, with core levels and field gradients, in VASP (179 atoms): 3,181 s on 16 vCPUs (AMD EPYC)."]}